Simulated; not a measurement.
{"material": "MgCl₂ on PtSe₂, antiparallel", "series": ["One layer on PtSe₂, antiparallel, on a common lattice: the upper layer changes", "MgCl₂ on one layer, antiparallel, on a common lattice: the lower layer changes"], "method": "Plane-wave PAW DFT in VASP, with static nuclei and a dipole correction, for a free-standing stack. It's relaxed in r²SCAN+rVV10 at 400 eV and 12×12 k-points, and again in each of rev-vdW-DF2, optB86b-vdW and LDA, on that method's own lattice. The layers are strained to one lattice, at which their tensions cancel, so there is no moiré. HSE06-D3(BJ) gives single points on the r²SCAN+rVV10 structures, at 350 eV and 9×9 k-points. Levels are generalised Kohn–Sham ones, on the mesh and the lines of symmetry, or for HSE06 on its mesh and at the main method's edges and valleys. Spin–orbit coupling is left out unless it's named, and starts with spin were tried in r²SCAN+rVV10. Each layer's type of structure is assumed, and it may never have been made in that form. The whole upper layer is shifted along the cell's long diagonal, and at each shift only its mean place in the plane is held. Each stacking keeps its symmetry, which in the hollows is threefold. Barriers and stresses are read from a Fourier series through those energies and slopes. Real bilayers switch by moving their walls, so the barrier gives no coercive field. The FFT grids are set by hand, so that compared runs share them, and VASP warns wherever one is under its accurate size.", "definitions": "In the eclipsed stacking the facing anions lie over each other, and the hollow ones are a third and two thirds of the cell's long diagonal from it. A stacking's letters are its planes' sites from the bottom, with capitals for the anions and a space between layers. Two layers are parallel if the sites run the same way from the first plane of each to its second. The binding energy is against the layers alone on the same lattice, per area of one interface, and a spacing is between the facing planes of atoms. The potential's step is the electrostatic potential in the vacuum above less that below, and so is positive where the dipole points up. An electron's vacuum level is that much higher below than above. The polarisation is the dipole per area, which is ε₀ times the step. The moved electrons are those that cross the middle of a gap as the layers are put together.", "known_errors": ["Against measurements, r²SCAN+rVV10's mean absolute error, as a share of their mean, is 16% for the steps of BN's and four dichalcogenides' parallel stacks of 2 to 6 layers (chiefly Wang et al., arXiv:2108.07659, and Cao et al., arXiv:2407.20303; 14 values, mostly too low; 18% in changes between like cases, with 13 of 16 the right way; mark met); 2.8% for a BN bilayer's steps up to 1.7 GPa (arXiv:2609.30491; 5 values, mostly too high; 13% in changes between like cases, with 10 of 10 the right way; mark met); 6% for the splittings at K between the layers of WSe₂ (2 values; 36% in changes between like cases, with 1 of 1 the right way; mark met); 7% for bilayers' shear modes (10 values, mostly too low; 29% in changes between like cases, with 4 of 4 the right way; mark met); 6% for their breathing modes (7 values, mostly too low; 48% in changes between like cases, with 5 of 5 the right way; mark met); 51% for a shear wall's width in WS₂ (Weston et al., arXiv:1911.12664, who don't define it; 1 value, too high; mark missed); 0.3% for hexagonal layers' lattice constants, against their bulk crystals' (11 values, mostly too high; 2.2% in changes between like cases, with 53 of 53 the right way; mark met); 1.6% for the distances between layers' middles, against their bulk crystals' (13 values, mostly too high; 3.4% in changes between like cases, with 67 of 67 the right way; mark met). The marks are our own, and were set beforehand.", "Barriers and binding energies weren't checked against measurements. In an early sample of these bilayers, the bridge's energy differs from the RPA's by 6% (40 cases, and 30% at worst) in r²SCAN+rVV10, and by 77% (40 cases, mostly above, and 124% at worst) in HSE06-D3(BJ). Neither the RPA nor HSE06-D3(BJ) has its own spacings, on which that energy depends steeply.", "The LDA has no long-range dispersion. Its binding energies in an early sample of bilayers differ from r²SCAN+rVV10's by 34% (144 cases, mostly below, and 50% at worst).", "In an early sample, Quantum ESPRESSO differs from VASP by 7% (47 cases, mostly below, and at worst −9.9 against +1.9 mV) in the step, and 11% (56 cases, mostly below, and 18% at worst) in the bridge's energy. Each such percentage is the sum of the differences' sizes over the sum of the values'. A later case can differ by more than the sample's worst.", "A Janus layer's own step differs between the codes through Quantum ESPRESSO's potentials, which were made for PBE. In one MoSSe layer its step is 11% under VASP's with PseudoDojo's and 5% over with SG15's, while harder potentials move VASP's by under 2%.", "Band edges and gaps weren't checked against measurements. These methods' gaps, HSE06's included, are usually under a free layer's quasiparticle gap."], "layers_from_the_bottom": [{"layer": "PtSe₂", "structure": "octahedral (T)", "r²SCAN+rVV10": {"own_lattice_constant_A": 3.687, "strain_percent": -0.7, "size_of_its_own_step_V": 0.0}}, {"layer": "MgCl₂", "structure": "octahedral (T)", "r²SCAN+rVV10": {"own_lattice_constant_A": 3.613, "strain_percent": 1.35, "size_of_its_own_step_V": 0.0}}], "symmetry": "The two hollow stackings aren't related by symmetry, so they can differ in energy, and their dipoles needn't be opposite.", "lattice_constant_A": {"r²SCAN+rVV10": 3.661, "rev-vdW-DF2": 3.684, "optB86b-vdW": 3.68, "LDA": 3.636}, "binding_energy_in_the_lower_hollow_meV_per_A2": {"r²SCAN+rVV10": 13.08, "LDA": 7.63}, "stackings": {"first hollow": {"sites": "AbC AcB", "spacing_A": {"r²SCAN+rVV10": 3.212, "rev-vdW-DF2": 3.156, "optB86b-vdW": 3.155, "LDA": 3.015}, "potential's_step_mV": {"r²SCAN+rVV10": 174.7, "rev-vdW-DF2": 206.2, "optB86b-vdW": 202.7, "LDA": 237.7, "HSE06-D3(BJ)": 146.7}, "upward_force_left_on_the_upper_layer_eV_per_A_per_cell": {"HSE06-D3(BJ)": -0.073}, "electrons_moved_up_1e12_per_cm2": {"r²SCAN+rVV10": [-4.43]}, "shear_mode_of_rigid_layers_per_cm": {"r²SCAN+rVV10": 17.0, "rev-vdW-DF2": 17.1, "optB86b-vdW": 17.4, "LDA": 18.6}, "breathing_mode_of_rigid_layers_per_cm": {"r²SCAN+rVV10": 32.8, "rev-vdW-DF2": 32.7, "optB86b-vdW": 33.2, "LDA": 32.9}, "gap_eV": {"r²SCAN+rVV10": 1.554, "rev-vdW-DF2": 1.284, "rev-vdW-DF2 with spin–orbit coupling": 1.096, "optB86b-vdW": 1.3, "LDA": 1.344, "HSE06": 1.905}, "valence_and_conduction_edges_against_the_vacuum_above_eV": {"r²SCAN+rVV10": [-5.724, -4.17], "rev-vdW-DF2": [-5.598, -4.314], "rev-vdW-DF2 with spin–orbit coupling": [-5.403, -4.307], "optB86b-vdW": [-5.552, -4.252], "LDA": [-5.588, -4.244], "HSE06": [-5.881, -3.976]}, "their_places": {"r²SCAN+rVV10": ["0.10 of the way from Γ to K, with 100% and 0% on the layers from the bottom", "0.44 of the way from Γ to M, with 99% and 1% on the layers from the bottom"], "rev-vdW-DF2 with spin–orbit coupling": ["Γ, with 100% and 0% on the layers from the bottom", "0.44 of the way from Γ to M, with 98% and 2% on the layers from the bottom"], "HSE06": ["Γ, with 100% and 0% on the layers from the bottom", "0.44 of the way from Γ to M, with 99% and 1% on the layers from the bottom"]}}, "second hollow": {"sites": "AbC BaC", "energy_over_the_first_hollow_meV_per_cell": {"r²SCAN+rVV10": -2.62, "rev-vdW-DF2": -1.63, "optB86b-vdW": -1.28, "LDA": -1.92, "HSE06-D3(BJ)": -0.28}, "spacing_A": {"r²SCAN+rVV10": 3.212, "rev-vdW-DF2": 3.169, "optB86b-vdW": 3.168, "LDA": 3.044}, "potential's_step_mV": {"r²SCAN+rVV10": 149.0, "rev-vdW-DF2": 170.6, "optB86b-vdW": 168.8, "LDA": 184.6, "HSE06-D3(BJ)": 125.9}, "upward_force_left_on_the_upper_layer_eV_per_A_per_cell": {"HSE06-D3(BJ)": -0.07}, "electrons_moved_up_1e12_per_cm2": {"r²SCAN+rVV10": [-3.65]}, "shear_mode_of_rigid_layers_per_cm": {"r²SCAN+rVV10": 17.4, "rev-vdW-DF2": 17.0, "optB86b-vdW": 17.2, "LDA": 17.9}, "breathing_mode_of_rigid_layers_per_cm": {"r²SCAN+rVV10": 34.4, "rev-vdW-DF2": 34.2, "optB86b-vdW": 34.6, "LDA": 34.8}, "gap_eV": {"r²SCAN+rVV10": 1.551, "rev-vdW-DF2": 1.281, "rev-vdW-DF2 with spin–orbit coupling": 1.093, "optB86b-vdW": 1.296, "LDA": 1.338, "HSE06": 1.903}, "valence_and_conduction_edges_against_the_vacuum_above_eV": {"r²SCAN+rVV10": [-5.745, -4.194], "rev-vdW-DF2": [-5.629, -4.348], "rev-vdW-DF2 with spin–orbit coupling": [-5.433, -4.34], "optB86b-vdW": [-5.581, -4.284], "LDA": [-5.633, -4.295], "HSE06": [-5.899, -3.996]}, "their_places": {"r²SCAN+rVV10": ["0.10 of the way from Γ to K, with 100% and 0% on the layers from the bottom", "0.72 of the way from Γ to K, with 100% and 0% on the layers from the bottom"], "rev-vdW-DF2 with spin–orbit coupling": ["Γ, with 100% and 0% on the layers from the bottom", "0.44 of the way from Γ to M, with 99% and 1% on the layers from the bottom"], "HSE06": ["Γ, with 100% and 0% on the layers from the bottom", "0.44 of the way from Γ to M, with 99% and 1% on the layers from the bottom"]}}, "bridge": {"sites": "midway between the hollows", "energy_over_the_first_hollow_meV_per_cell": {"r²SCAN+rVV10": 10.25, "LDA": 10.5, "HSE06-D3(BJ)": 17.92}, "spacing_A": {"r²SCAN+rVV10": 3.326, "LDA": 3.166}, "potential's_step_mV": {"r²SCAN+rVV10": 144.5, "LDA": 184.0, "HSE06-D3(BJ)": 123.8}, "upward_force_left_on_the_upper_layer_eV_per_A_per_cell": {"HSE06-D3(BJ)": -0.07}}, "eclipsed": {"sites": "AbC CbA", "energy_over_the_first_hollow_meV_per_cell": {"r²SCAN+rVV10": 53.02, "optB86b-vdW": 55.82, "LDA": 43.17, "HSE06-D3(BJ)": 84.8}, "spacing_A": {"r²SCAN+rVV10": 3.817, "rev-vdW-DF2": 3.745, "optB86b-vdW": 3.734, "LDA": 3.692}, "potential's_step_mV": {"r²SCAN+rVV10": 78.1, "rev-vdW-DF2": 111.1, "optB86b-vdW": 115.6, "LDA": 99.3, "HSE06-D3(BJ)": 75.7}, "upward_force_left_on_the_upper_layer_eV_per_A_per_cell": {"HSE06-D3(BJ)": -0.062}}}, "sliding_between_the_hollows": {"change_in_the_step_from_the_first_to_the_second_mV": {"r²SCAN+rVV10": -25.7, "rev-vdW-DF2": -35.7, "optB86b-vdW": -34.0, "LDA": -53.2, "HSE06-D3(BJ)": -20.9}, "half_the_change_in_polarisation_pC_per_m": {"r²SCAN+rVV10": 0.114, "rev-vdW-DF2": 0.158, "optB86b-vdW": 0.15, "LDA": 0.235, "HSE06-D3(BJ)": 0.092}, "methods_agree_on_that_change's_sign": "yes", "methods_agree_on_the_lower_hollow": "too small to tell in some", "barrier_from_the_lower_hollow_meV_per_cell": {"r²SCAN+rVV10": 12.93, "LDA": 12.5}, "barrier_from_the_lower_hollow_meV_per_A2": {"r²SCAN+rVV10": 1.114, "LDA": 1.091}, "barrier_from_the_higher_hollow_meV_per_cell": {"r²SCAN+rVV10": 10.31, "LDA": 10.58}, "largest_shear_stress_out_of_the_lower_hollow_MPa": {"r²SCAN+rVV10": 255.0, "optB86b-vdW": 245.0, "LDA": 251.0}}, "r²SCAN+rVV10_along_the_long_diagonal": {"shift_from_the_eclipsed_stacking_A": [0.0, 1.057, 2.114, 2.642, 3.171, 3.699, 4.228, 5.285], "energy_meV_per_cell": [53.02, 33.58, 0.0, 6.36, 10.25, 4.41, -2.62, 32.85], "spacing_A": [3.817, 3.569, 3.212, 3.275, 3.326, 3.267, 3.212, 3.564], "potential's_step_mV": [78.1, 109.9, 174.7, 161.1, 144.5, 146.3, 149.0, 106.8]}, "r²SCAN+rVV10_structure_in_the_second_hollow": {"cell_A": [[3.1708, -1.8307, 0.0], [3.1708, 1.8307, 0.0], [0.0, 0.0, 23.0]], "fractional_positions": {"Se": "0.0000 0.0000 0.3131; 0.6667 0.6667 0.4297", "Pt": "0.3333 0.3333 0.3715", "Cl": "0.3333 0.3333 0.5694; 0.6667 0.6667 0.6868", "Mg": "0.0000 0.0000 0.6281"}}, "run_times": ["r²SCAN+rVV10 relaxation in VASP, 15 runs (3 to 6 atoms): 46 to 447 s each on 8 vCPUs (AMD EPYC, Intel Xeon).", "r²SCAN+rVV10 relaxation in VASP, 6 runs (6 atoms): 218 to 559 s each on 16 vCPUs (AMD EPYC, Intel Xeon).", "r²SCAN+rVV10 single point and bands in VASP, 2 runs (6 atoms): 142 to 152 s each on 16 vCPUs (AMD EPYC, Intel Xeon).", "r²SCAN+rVV10 single points in VASP, 2 runs (6 atoms): 347 to 536 s each on 8 vCPUs (AMD EPYC).", "rev-vdW-DF2 relaxation in VASP, 18 runs (3 to 6 atoms): 26 to 399 s each on 8 vCPUs (AMD EPYC, Intel Xeon).", "rev-vdW-DF2 single point and bands in VASP, 2 runs (6 atoms): 57 to 82 s each on 8 vCPUs (AMD EPYC, Intel Xeon).", "rev-vdW-DF2 single point and bands with spin–orbit coupling in VASP, 2 runs (6 atoms): 176 to 338 s each on 16 vCPUs (Intel Xeon).", "rev-vdW-DF2 single points in VASP, 2 runs (6 atoms): 173 to 190 s each on 8 vCPUs (AMD EPYC).", "optB86b-vdW relaxation in VASP, 18 runs (3 to 6 atoms): 32 to 306 s each on 8 vCPUs (AMD EPYC, Intel Xeon).", "optB86b-vdW single point and bands in VASP, 2 runs (6 atoms): 146 to 212 s each on 8 vCPUs (AMD EPYC).", "optB86b-vdW single points in VASP, 2 runs (6 atoms): 122 to 208 s each on 8 vCPUs (AMD EPYC, Intel Xeon).", "LDA relaxation in VASP, 18 runs (3 to 6 atoms): 12 to 292 s each on 8 vCPUs (AMD EPYC, Intel Xeon).", "LDA single point and bands in VASP, 2 runs (6 atoms): 135 s each on 8 vCPUs (AMD EPYC).", "LDA single points in VASP, 2 runs (6 atoms): 178 to 179 s each on 8 vCPUs (AMD EPYC).", "HSE06-D3(BJ) single point in VASP, 4 runs (6 atoms): 544 to 2,286 s each on 32 vCPUs (AMD EPYC, Intel Xeon).", "r²SCAN+rVV10 single points with spin in VASP, 2 runs (6 atoms): 222 to 274 s each on 8 vCPUs (AMD EPYC).", "r²SCAN+rVV10 single points of the layers, together and alone, in VASP, 2 runs (6 atoms): 187 to 188 s each on 8 vCPUs (AMD EPYC)."]}